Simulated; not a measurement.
{"formula": "SrYFe2O6", "space_group": "Pmn2_1", "property": "relaxed structure and formation energy", "method": {"name": "r²SCAN+U (U = 2.5 eV on Fe)", "program": "dft", "known_error": "On oxides and halides with a U in our tests, it missed measured formation enthalpies by 0.03 eV per atom and volumes by 1% on average. Its competing phases and elements may have used any of our builds. Put on one zero, their energies agreed within 0.13 meV per atom in nine of ten, but about one magnetic run in fifty ended in another state."}, "notes": ["A learned potential took the relaxation's first steps, and DFT finished it. No distortion of lower symmetry was looked for, except any that an order of spins or orbitals brings, so the crystal may be unstable against one.", "The hull is built from a list of measured and predicted phases of these elements, in the same method. Most of those were relaxed by a learned potential and then loosely by DFT, which in a few left the potential's cell as it was.", "The energies of the metals with a U, and of O₂, F₂ and Cl₂, each have a shift that is fitted to measured formation enthalpies.", "A label such as O1 counts that element's sites, in the structure's order.", "The formation energy is relative to fcc Sr (ferromagnetic in r²SCAN, unlike the real metal; the moments lower that metal by about 8 meV per Sr atom), hcp Y (ferromagnetic in r²SCAN, unlike the real metal; the moments lower that metal by about 40 meV per Y atom), Fe's fitted energy and O₂'s fitted energy.", "Our list of phases has no other structure of this formula, so none was compared.", "r²SCAN+U can choose the wrong magnetic order, or give one to a crystal that really has none."], "caution": "Some of these results are doubtful; see the notes after them.", "values": {"formation_energy_eV_per_atom": -2.518, "energy_above_hull_meV_per_atom": 36, "band_gap_eV": 0.0, "states_at_fermi_level_per_eV_per_atom": 0.21, "unenhanced_sommerfeld_coefficient_mJ_per_K2_per_mol_of_atoms": 0.49, "density_g_per_cm3": 5.59, "volume_Å3_per_atom": 11.41, "magnetic_order": "antiferromagnetic", "kind_of_order_is_decided_in_this_method": true, "net_moment_μB_per_formula_unit": 0.0, "dimensions_of_bonding": 3, "is_polar": true, "nearest_neighbours_Å": {"Fe–O": 1.94, "Y–O": 2.29, "Sr–O": 2.46}, "neighbours": {"Sr": "12 O at 2.46 to 3.11 Å", "Y": "8 O at 2.29 to 2.66 Å [1 more O at 3.18 Å]", "Fe": "6 O at 1.94 to 2.05 Å [FeO₆ octahedron, angles 83 to 98°]", "O1 and O2": "2 Fe at 1.94 to 1.97 Å (149 to 159° apart), 1 Y at 2.29 to 2.31 Å and 2 Sr (1 at 2.46 to 2.60 and 1 at 2.97 to 3.08 Å)", "O3": "2 Fe at 1.96 and 1.98 Å (147° apart), 1 Y at 2.33 Å and 2 Sr at 2.69 and 2.70 Å", "O4": "2 Fe at 1.97 and 2.05 Å (163° apart), 2 Y at 2.46 and 2.66 Å and 1 Sr at 2.49 Å"}, "shortest_distances_of_other_pairs_Å": {"Y–Fe": 3.13, "Sr–Fe": 3.19, "Sr–Y": 3.65, "Fe–Fe": 3.78}, "lowest_mixture_of_other_formulas": [{"formula": "SrFeO3", "space_group": "Pm-3m", "share_of_atoms": 0.5, "formation_energy_eV_per_atom": -2.236, "structure_is_from": "the Materials Project"}, {"formula": "YFeO3", "space_group": "Pnma", "share_of_atoms": 0.5, "formation_energy_eV_per_atom": -2.871, "structure_is_from": "the Materials Project"}], "energy_above_that_mixture_meV_per_atom": 36}, "structure": {"cell": {"a": 7.606, "b": 5.568, "c": 5.39}, "sites": [["Sr", "2a", 0, 0.2224, 0], ["Y", "2a", 0, 0.684, 0.4806], ["Fe", "4b", 0.2491, 0.7618, 0.9935], ["O", "2a", 0, 0.2749, 0.5474], ["O", "2a", 0, 0.7665, 0.8969], ["O", "4b", 0.2012, 0.9442, 0.2977], ["O", "4b", 0.2191, 0.4725, 0.2245]], "relaxed_in": "r²SCAN+U (U = 2.5 eV on Fe)", "before_relaxation": {"source": "a guess, made by putting other elements into another crystal's structure, and relaxing or resizing it with learned potentials", "space_group": "Pmn2_1", "cell": {"a": 7.618, "b": 5.506, "c": 5.374}, "sites": [["Sr", "2a", 0, 0.2225, 0], ["Y", "2a", 0, 0.6925, 0.4818], ["Fe", "4b", 0.2497, 0.756, 0.9948], ["O", "2a", 0, 0.2733, 0.5462], ["O", "2a", 0, 0.7623, 0.901], ["O", "4b", 0.203, 0.95, 0.296], ["O", "4b", 0.2188, 0.4765, 0.2261]]}}, "notes_on_the_results": {"notes": ["The states at the Fermi level are averaged over about 0.1 eV. Its bands overlap so little that this average may be what gives it most of them, so they and the Sommerfeld coefficient are only rough.", "Through its 12 O, Sr shares faces with 4 Y and 8 Fe, an edge with 1 Y, and corners with 12 Sr and 1 Y. Through its 8 O, Y shares faces with 4 Sr and 2 Fe, edges with 1 Sr and 4 Fe, and corners with 1 Sr, 4 Y and 2 Fe. Through its 6 O, Fe shares faces with 4 Sr and 1 Y, edges with 2 Y, and corners with 1 Y and 6 Fe (Fe–O–Fe 147 to 163°).", "The relaxed crystal is itself among the listed phases, one built by analogy with a form of SrPrFe₂O₆.", "Occupations of the d shells' natural orbitals, out of 1 for each spin, with U = 2.5 eV on Fe: Fe, majority 1.00 × 3, 0.95, 0.91 and minority 0.29, 0.27, 0.13 × 2, 0.12.", "The electrons with a U may settle in several states, and this is the lowest that a search found in this cell.", "It has no gap, as the valence and conduction bands overlap, by at least 0.07 eV.", "The crystal comes out as a metal with its U, which suits insulators: a U favours moments, and an order of charges or orbitals that would open a gap can be missed."]}, "run_times": {"relaxation_and_ground_state": ["The learned potential PET-OMat, first guess at the structure, which DFT may not use (20 atoms): 10 s on 4 vCPUs (Intel Xeon).", "r²SCAN+U single point, 6 runs: from 22 s (20 atoms, 36 k-points, spin-polarised) to 50 s (40 atoms, 12 k-points, spin-polarised, light settings) on 4 vCPUs (AMD EPYC), summing to 3.1 min.", "r²SCAN+U single point, 23 runs (spin-polarised): from 11 s (20 atoms, 108 k-points, light settings) to 2.8 min (40 atoms, 200 k-points) on 16 vCPUs, summing to 21 min.", "r²SCAN+U search for the lowest filling of the orbitals, 2 runs (spin-polarised, light settings): 26 s (20 atoms, 18 k-points) and 45 s (40 atoms, 8 k-points) on 4 vCPUs (AMD EPYC).", "r²SCAN+U relaxation, 6 runs (spin-polarised): from 37 s (20 atoms, 200 k-points, 5 steps) to 4.0 min (40 atoms, 96 k-points, 12 steps) on 16 vCPUs (AMD EPYC), summing to 11 min.", "r²SCAN+U single point with band energies, 3 runs (40 atoms, 210 k-points, spin-polarised): from 53 s (bands at 6 k-points) to 1.7 min (bands at 116 k-points) on 16 vCPUs (AMD EPYC), summing to 4.1 min.", "Together these used 9.8 vCPU-hours."]}}